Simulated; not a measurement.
{"series": "Light impurities in PtAl₂, between the sites", "what_changes": "the guest", "about": "These values are gathered from the members' own records, and the series may have further members that aren't given here. A pair of members is compared in the methods that have both. The methods disagree on it if two put it in opposite orders, each by more than any stated margin, and it's otherwise too close to tell if one is within that margin. Signs are counted likewise. A percentage is null where the mean size is within the margin. Agreement between methods doesn't show that they're right.", "quantities": [{"quantity": "the static solution energy from the guest's element, in eV", "methods_and_checks": ["Calculated in VASP, in an ideal crystal, at r²SCAN's structures, which began from learned potentials' searches. The other methods are single points. We found no sound measurement for this sort of guest and host, so these values are unchecked."], "members": [{"member": "H", "note": "The guest's element is taken as H₂ gas.", "r²SCAN": 0.68, "r²SCAN+rVV10": 0.64, "PBEsol": 0.47, "RPBE": 0.77}, {"member": "B", "note": "The guest's element is taken as α-rhombohedral B. In its lowest form the guest has taken a host atom's site, and pushed that atom out. In the lowest interstitial at least one of the host's atoms has left its own site, which may take a high barrier. The values assume that such an atom stays near, though it may go off altogether and leave the guest with a vacancy. By the quicker settings, the guest in the undisturbed crystal lies about 1.2 eV higher, and would have a higher solution energy, a stronger binding to vacancies and perhaps a lower barrier, by up to that much. Its own record lists a doubt.", "r²SCAN": 1.47, "r²SCAN+rVV10": 1.36, "PBEsol": 1.28, "RPBE": 1.5}, {"member": "C", "note": "The guest's element is taken as diamond, which is not its standard state. In the lowest interstitial at least one of the host's atoms has left its own site, which may take a high barrier. The values assume that such an atom stays near, though it may go off altogether and leave the guest with a vacancy. By the quicker settings, the guest in the undisturbed crystal lies about 0.7 eV higher, and would have a higher solution energy, a stronger binding to vacancies and perhaps a lower barrier, by up to that much. Its own record lists a doubt.", "r²SCAN": 2.24, "r²SCAN+rVV10": 2.17, "PBEsol": 2.17, "RPBE": 2.28}, {"member": "N", "note": "The guest's element is taken as N₂ gas. In the lowest interstitial at least one of the host's atoms has left its own site, which may take a high barrier. The values assume that such an atom stays near, though it may go off altogether and leave the guest with a vacancy. By the quicker settings, the guest in the undisturbed crystal lies about 1.0 eV higher, and would have a higher solution energy, a stronger binding to vacancies and perhaps a lower barrier, by up to that much. Its own record lists a doubt.", "r²SCAN": 0.31, "r²SCAN+rVV10": 0.16, "PBEsol": 0.23, "RPBE": 0.9}, {"member": "O", "note": "The guest's element is taken as O₂ gas. In the lowest interstitial at least one of the host's atoms has left its own site, which may take a high barrier. The values assume that such an atom stays near, though it may go off altogether and leave the guest with a vacancy. By the quicker settings, the guest in the undisturbed crystal lies about 0.7 eV higher, and would have a higher solution energy, a stronger binding to vacancies and perhaps a lower barrier, by up to that much. Its own record lists a doubt.", "r²SCAN": -2.34, "r²SCAN+rVV10": -2.45, "PBEsol": -2.28, "RPBE": -1.73}, {"member": "F", "note": "The guest's element is taken as F₂ gas. In the lowest interstitial at least one of the host's atoms has left its own site, which may take a high barrier. The values assume that such an atom stays near, though it may go off altogether and leave the guest with a vacancy. By the quicker settings, the guest in the undisturbed crystal lies about 0.6 eV higher, and would have a higher solution energy, a stronger binding to vacancies and perhaps a lower barrier, by up to that much. Its own record lists a doubt.", "r²SCAN": -2.41, "r²SCAN+rVV10": -2.46, "PBEsol": -2.19, "RPBE": -1.84}, {"member": "P", "note": "The guest's element is taken as P₂ gas, which is not its standard state. In its lowest form the guest has taken a host atom's site, and pushed that atom out. In the lowest interstitial at least one of the host's atoms has left its own site, which may take a high barrier. The values assume that such an atom stays near, though it may go off altogether and leave the guest with a vacancy. By the quicker settings, the guest in the undisturbed crystal lies about 2.0 eV higher, and would have a higher solution energy, a stronger binding to vacancies and perhaps a lower barrier, by up to that much. Its own record lists a doubt.", "r²SCAN": -0.91, "r²SCAN+rVV10": -1.16, "PBEsol": -1.29, "RPBE": -0.47}, {"member": "S", "note": "The guest's element is taken as S₂ gas, which is not its standard state. In its lowest form the guest has taken a host atom's site, and pushed that atom out. In the lowest interstitial at least one of the host's atoms has left its own site, which may take a high barrier. The values assume that such an atom stays near, though it may go off altogether and leave the guest with a vacancy. By the quicker settings, the guest in the undisturbed crystal lies about 2.3 eV higher, and would have a higher solution energy, a stronger binding to vacancies and perhaps a lower barrier, by up to that much. Its own record lists a doubt.", "r²SCAN": -0.78, "r²SCAN+rVV10": -1.01, "PBEsol": -1.14, "RPBE": -0.35}, {"member": "Cl", "note": "The guest's element is taken as Cl₂ gas. In its lowest form the guest has taken a host atom's site, and pushed that atom out. In the lowest interstitial at least one of the host's atoms has left its own site, which may take a high barrier. The values assume that such an atom stays near, though it may go off altogether and leave the guest with a vacancy. By the quicker settings, the guest in the undisturbed crystal lies about 2.8 eV higher, and would have a higher solution energy, a stronger binding to vacancies and perhaps a lower barrier, by up to that much. Its own record lists a doubt.", "r²SCAN": 0.4, "r²SCAN+rVV10": 0.23, "PBEsol": 0.27, "RPBE": 0.84}, {"member": "Ar", "note": "The guest's element is taken as Ar gas. In its lowest form the guest has taken a host atom's site, and pushed that atom out. In the lowest interstitial at least one of the host's atoms has left its own site, which may take a high barrier. The values assume that such an atom stays near, though it may go off altogether and leave the guest with a vacancy. By the quicker settings, the guest in the undisturbed crystal lies about 2.3 eV higher, and would have a higher solution energy, a stronger binding to vacancies and perhaps a lower barrier, by up to that much. Its own record lists a doubt.", "r²SCAN": 4.7, "r²SCAN+rVV10": 4.62, "PBEsol": 4.49, "RPBE": 4.89}, {"member": "Br", "note": "The guest's element is taken as Br₂ gas, which is not its standard state. In its lowest form the guest has taken a host atom's site, and pushed that atom out. In the lowest interstitial at least one of the host's atoms has left its own site, which may take a high barrier. The values assume that such an atom stays near, though it may go off altogether and leave the guest with a vacancy. By the quicker settings, the guest in the undisturbed crystal lies about 3.3 eV higher, and would have a higher solution energy, a stronger binding to vacancies and perhaps a lower barrier, by up to that much. Its own record lists a doubt.", "r²SCAN+rVV10": 0.91, "PBEsol": 0.82, "RPBE": 1.47}, {"member": "I", "note": "The guest's element is taken as I₂ gas, which is not its standard state. In its lowest form the guest has taken a host atom's site, and pushed that atom out. In the lowest interstitial at least one of the host's atoms has left its own site, which may take a high barrier. The values assume that such an atom stays near, though it may go off altogether and leave the guest with a vacancy. By the quicker settings, the guest in the undisturbed crystal lies about 3.6 eV higher, and would have a higher solution energy, a stronger binding to vacancies and perhaps a lower barrier, by up to that much. Its own record lists a doubt.", "r²SCAN": 2.28, "r²SCAN+rVV10": 2.04, "PBEsol": 1.76, "RPBE": 2.48}]}, {"quantity": "the static migration barrier in the easiest direction, in eV", "methods_and_checks": [{"for": ["H"], "about": "Calculated in VASP, in an ideal crystal, at r²SCAN's structures, which began from learned potentials' searches. The other methods are single points. A check against measurements of hydrogen in compounds had too few cases for a verdict."}, {"for": ["B", "C", "N", "O"], "about": "Calculated in VASP, in an ideal crystal, at r²SCAN's structures, which began from learned potentials' searches. The other methods are single points. A check against measurements of B, C, N or O in compounds had too few cases for a verdict."}, {"for": ["F", "P", "S", "Cl", "Ar", "Br", "I"], "about": "Calculated in VASP, in an ideal crystal, at r²SCAN's structures, which began from learned potentials' searches. The other methods are single points. We found no sound measurement for this sort of guest and host, so these values are unchecked."}], "members": [{"member": "H", "note": "Its own record lists a doubt.", "r²SCAN": 0.23, "r²SCAN+rVV10": 0.24, "PBEsol": 0.3, "RPBE": 0.25}, {"member": "B", "note": "In its lowest form the guest has taken a host atom's site, and pushed that atom out. In the lowest interstitial at least one of the host's atoms has left its own site, which may take a high barrier. The values assume that such an atom stays near, though it may go off altogether and leave the guest with a vacancy. By the quicker settings, the guest in the undisturbed crystal lies about 1.2 eV higher, and would have a higher solution energy, a stronger binding to vacancies and perhaps a lower barrier, by up to that much. Its own record lists a doubt.", "r²SCAN": 1.38, "r²SCAN+rVV10": 1.52, "PBEsol": 1.53, "RPBE": 1.15}, {"member": "C", "note": "In the lowest interstitial at least one of the host's atoms has left its own site, which may take a high barrier. The values assume that such an atom stays near, though it may go off altogether and leave the guest with a vacancy. By the quicker settings, the guest in the undisturbed crystal lies about 0.7 eV higher, and would have a higher solution energy, a stronger binding to vacancies and perhaps a lower barrier, by up to that much. Its own record lists a doubt.", "r²SCAN": 1.53, "r²SCAN+rVV10": 1.63, "PBEsol": 1.55, "RPBE": 1.24}, {"member": "N", "note": "In the lowest interstitial at least one of the host's atoms has left its own site, which may take a high barrier. The values assume that such an atom stays near, though it may go off altogether and leave the guest with a vacancy. By the quicker settings, the guest in the undisturbed crystal lies about 1.0 eV higher, and would have a higher solution energy, a stronger binding to vacancies and perhaps a lower barrier, by up to that much. Its own record lists a doubt.", "r²SCAN": 1.42, "r²SCAN+rVV10": 1.48, "PBEsol": 1.36, "RPBE": 1.07}, {"member": "O", "note": "In the lowest interstitial at least one of the host's atoms has left its own site, which may take a high barrier. The values assume that such an atom stays near, though it may go off altogether and leave the guest with a vacancy. By the quicker settings, the guest in the undisturbed crystal lies about 0.7 eV higher, and would have a higher solution energy, a stronger binding to vacancies and perhaps a lower barrier, by up to that much. Its own record lists a doubt.", "r²SCAN": 0.88, "r²SCAN+rVV10": 0.91, "PBEsol": 0.89, "RPBE": 0.67}, {"member": "F", "note": "In the lowest interstitial at least one of the host's atoms has left its own site, which may take a high barrier. The values assume that such an atom stays near, though it may go off altogether and leave the guest with a vacancy. By the quicker settings, the guest in the undisturbed crystal lies about 0.6 eV higher, and would have a higher solution energy, a stronger binding to vacancies and perhaps a lower barrier, by up to that much. Its own record lists a doubt.", "r²SCAN": 0.89, "r²SCAN+rVV10": 0.85, "PBEsol": 0.66, "RPBE": 0.64}, {"member": "P", "note": "In its lowest form the guest has taken a host atom's site, and pushed that atom out. In the lowest interstitial at least one of the host's atoms has left its own site, which may take a high barrier. The values assume that such an atom stays near, though it may go off altogether and leave the guest with a vacancy. By the quicker settings, the guest in the undisturbed crystal lies about 2.0 eV higher, and would have a higher solution energy, a stronger binding to vacancies and perhaps a lower barrier, by up to that much. Its own record lists a doubt.", "r²SCAN": 2.24, "r²SCAN+rVV10": 2.32, "PBEsol": 2.13, "RPBE": 1.88}, {"member": "S", "note": "In its lowest form the guest has taken a host atom's site, and pushed that atom out. In the lowest interstitial at least one of the host's atoms has left its own site, which may take a high barrier. The values assume that such an atom stays near, though it may go off altogether and leave the guest with a vacancy. By the quicker settings, the guest in the undisturbed crystal lies about 2.3 eV higher, and would have a higher solution energy, a stronger binding to vacancies and perhaps a lower barrier, by up to that much. Its own record lists a doubt.", "r²SCAN": 2.29, "r²SCAN+rVV10": 2.38, "PBEsol": 2.33, "RPBE": 1.96}, {"member": "Cl", "note": "In its lowest form the guest has taken a host atom's site, and pushed that atom out. In the lowest interstitial at least one of the host's atoms has left its own site, which may take a high barrier. The values assume that such an atom stays near, though it may go off altogether and leave the guest with a vacancy. By the quicker settings, the guest in the undisturbed crystal lies about 2.8 eV higher, and would have a higher solution energy, a stronger binding to vacancies and perhaps a lower barrier, by up to that much. Its own record lists a doubt.", "r²SCAN": 2.29, "r²SCAN+rVV10": 2.33, "PBEsol": 2.19, "RPBE": 1.96}, {"member": "Ar", "note": "In its lowest form the guest has taken a host atom's site, and pushed that atom out. In the lowest interstitial at least one of the host's atoms has left its own site, which may take a high barrier. The values assume that such an atom stays near, though it may go off altogether and leave the guest with a vacancy. By the quicker settings, the guest in the undisturbed crystal lies about 2.3 eV higher, and would have a higher solution energy, a stronger binding to vacancies and perhaps a lower barrier, by up to that much. Its own record lists a doubt.", "r²SCAN": 1.78, "r²SCAN+rVV10": 1.74, "PBEsol": 1.64, "RPBE": 1.52}, {"member": "Br", "note": "In its lowest form the guest has taken a host atom's site, and pushed that atom out. In the lowest interstitial at least one of the host's atoms has left its own site, which may take a high barrier. The values assume that such an atom stays near, though it may go off altogether and leave the guest with a vacancy. By the quicker settings, the guest in the undisturbed crystal lies about 3.3 eV higher, and would have a higher solution energy, a stronger binding to vacancies and perhaps a lower barrier, by up to that much. Its own record lists a doubt.", "r²SCAN": 2.71, "r²SCAN+rVV10": 2.76, "PBEsol": 2.54, "RPBE": 2.28}, {"member": "I", "note": "In its lowest form the guest has taken a host atom's site, and pushed that atom out. In the lowest interstitial at least one of the host's atoms has left its own site, which may take a high barrier. The values assume that such an atom stays near, though it may go off altogether and leave the guest with a vacancy. By the quicker settings, the guest in the undisturbed crystal lies about 3.6 eV higher, and would have a higher solution energy, a stronger binding to vacancies and perhaps a lower barrier, by up to that much. Its own record lists a doubt.", "r²SCAN": 2.62, "r²SCAN+rVV10": 2.6, "PBEsol": 2.44, "RPBE": 2.26}], "agreement": {"margin": 0.03, "all methods": {"on_each_member's_sign": {"agree": 12, "disagree": 0}, "on_each_pair's_order": {"agree": 60, "disagree": 1, "too_close_to_tell": 5}}, "r²SCAN+rVV10 against r²SCAN": {"on_each_member's_sign": {"agree": 12, "disagree": 0}, "on_each_pair's_order": {"agree": 62, "disagree": 1, "too_close_to_tell": 3}, "mean_difference": 0.0417, "mean_absolute_difference_as_percent_of_the_mean_size": 3.5, "mean_absolute_difference_in_changes_between_members_as_percent_of_their_mean_size": 7.4}, "PBEsol against r²SCAN": {"on_each_member's_sign": {"agree": 12, "disagree": 0}, "on_each_pair's_order": {"agree": 62, "disagree": 1, "too_close_to_tell": 3}, "mean_difference": -0.0583, "mean_absolute_difference_as_percent_of_the_mean_size": 6.3, "mean_absolute_difference_in_changes_between_members_as_percent_of_their_mean_size": 15.2}, "RPBE against r²SCAN": {"on_each_member's_sign": {"agree": 12, "disagree": 0}, "on_each_pair's_order": {"agree": 62, "disagree": 1, "too_close_to_tell": 3}, "mean_difference": -0.282, "mean_absolute_difference_as_percent_of_the_mean_size": 16.9, "mean_absolute_difference_in_changes_between_members_as_percent_of_their_mean_size": 13.3}}}, {"quantity": "log₁₀ of a lone interstitial's diffusivity in m²/s, in the fastest direction at 400 °C, by transition-state theory with the guest's own vibrations", "methods_and_checks": [{"for": ["H"], "about": "Calculated in VASP, in an ideal crystal, at r²SCAN's structures, which began from learned potentials' searches. The other methods are single points. A check against measurements of hydrogen in compounds had too few cases for a verdict."}, {"for": ["B", "C", "N", "O"], "about": "Calculated in VASP, in an ideal crystal, at r²SCAN's structures, which began from learned potentials' searches. The other methods are single points. A check against measurements of B, C, N or O in compounds had too few cases for a verdict."}, {"for": ["F", "P", "S", "Cl", "Ar", "Br", "I"], "about": "Calculated in VASP, in an ideal crystal, at r²SCAN's structures, which began from learned potentials' searches. The other methods are single points. We found no sound measurement for this sort of guest and host, so these values are unchecked."}], "members": [{"member": "H", "note": "Its own record lists a doubt.", "r²SCAN": -7.9, "r²SCAN+rVV10": -8.0, "PBEsol": -8.5, "RPBE": -8.1}, {"member": "B", "note": "In its lowest form the guest has taken a host atom's site, and pushed that atom out. In the lowest interstitial at least one of the host's atoms has left its own site, which may take a high barrier. The values assume that such an atom stays near, though it may go off altogether and leave the guest with a vacancy. By the quicker settings, the guest in the undisturbed crystal lies about 1.2 eV higher, and would have a higher solution energy, a stronger binding to vacancies and perhaps a lower barrier, by up to that much. Its own record lists a doubt.", "r²SCAN": -17.1, "r²SCAN+rVV10": -18.1, "PBEsol": -18.2, "RPBE": -15.3}, {"member": "C", "note": "In the lowest interstitial at least one of the host's atoms has left its own site, which may take a high barrier. The values assume that such an atom stays near, though it may go off altogether and leave the guest with a vacancy. By the quicker settings, the guest in the undisturbed crystal lies about 0.7 eV higher, and would have a higher solution energy, a stronger binding to vacancies and perhaps a lower barrier, by up to that much. Its own record lists a doubt.", "r²SCAN": -18.8, "r²SCAN+rVV10": -19.6, "PBEsol": -18.9, "RPBE": -16.6}, {"member": "N", "note": "In the lowest interstitial at least one of the host's atoms has left its own site, which may take a high barrier. The values assume that such an atom stays near, though it may go off altogether and leave the guest with a vacancy. By the quicker settings, the guest in the undisturbed crystal lies about 1.0 eV higher, and would have a higher solution energy, a stronger binding to vacancies and perhaps a lower barrier, by up to that much. Its own record lists a doubt.", "r²SCAN": -17.3, "r²SCAN+rVV10": -17.8, "PBEsol": -17.0, "RPBE": -14.9}, {"member": "O", "note": "In the lowest interstitial at least one of the host's atoms has left its own site, which may take a high barrier. The values assume that such an atom stays near, though it may go off altogether and leave the guest with a vacancy. By the quicker settings, the guest in the undisturbed crystal lies about 0.7 eV higher, and would have a higher solution energy, a stronger binding to vacancies and perhaps a lower barrier, by up to that much. Its own record lists a doubt.", "r²SCAN": -14.2, "r²SCAN+rVV10": -14.5, "PBEsol": -14.3, "RPBE": -12.6}, {"member": "F", "note": "In the lowest interstitial at least one of the host's atoms has left its own site, which may take a high barrier. The values assume that such an atom stays near, though it may go off altogether and leave the guest with a vacancy. By the quicker settings, the guest in the undisturbed crystal lies about 0.6 eV higher, and would have a higher solution energy, a stronger binding to vacancies and perhaps a lower barrier, by up to that much. Its own record lists a doubt.", "r²SCAN": -14.1, "r²SCAN+rVV10": -13.8, "PBEsol": -12.4, "RPBE": -12.2}, {"member": "P", "note": "In its lowest form the guest has taken a host atom's site, and pushed that atom out. In the lowest interstitial at least one of the host's atoms has left its own site, which may take a high barrier. The values assume that such an atom stays near, though it may go off altogether and leave the guest with a vacancy. By the quicker settings, the guest in the undisturbed crystal lies about 2.0 eV higher, and would have a higher solution energy, a stronger binding to vacancies and perhaps a lower barrier, by up to that much. Its own record lists a doubt.", "r²SCAN": -23.3, "r²SCAN+rVV10": -23.9, "PBEsol": -22.5, "RPBE": -20.6}, {"member": "S", "note": "In its lowest form the guest has taken a host atom's site, and pushed that atom out. In the lowest interstitial at least one of the host's atoms has left its own site, which may take a high barrier. The values assume that such an atom stays near, though it may go off altogether and leave the guest with a vacancy. By the quicker settings, the guest in the undisturbed crystal lies about 2.3 eV higher, and would have a higher solution energy, a stronger binding to vacancies and perhaps a lower barrier, by up to that much. Its own record lists a doubt.", "r²SCAN": -24.2, "r²SCAN+rVV10": -24.8, "PBEsol": -24.3, "RPBE": -21.5}, {"member": "Cl", "note": "In its lowest form the guest has taken a host atom's site, and pushed that atom out. In the lowest interstitial at least one of the host's atoms has left its own site, which may take a high barrier. The values assume that such an atom stays near, though it may go off altogether and leave the guest with a vacancy. By the quicker settings, the guest in the undisturbed crystal lies about 2.8 eV higher, and would have a higher solution energy, a stronger binding to vacancies and perhaps a lower barrier, by up to that much. Its own record lists a doubt.", "r²SCAN": -24.0, "r²SCAN+rVV10": -24.3, "PBEsol": -23.3, "RPBE": -21.5}, {"member": "Ar", "note": "In its lowest form the guest has taken a host atom's site, and pushed that atom out. In the lowest interstitial at least one of the host's atoms has left its own site, which may take a high barrier. The values assume that such an atom stays near, though it may go off altogether and leave the guest with a vacancy. By the quicker settings, the guest in the undisturbed crystal lies about 2.3 eV higher, and would have a higher solution energy, a stronger binding to vacancies and perhaps a lower barrier, by up to that much. Its own record lists a doubt.", "r²SCAN": -20.1, "r²SCAN+rVV10": -19.8, "PBEsol": -19.1, "RPBE": -18.2}, {"member": "Br", "note": "In its lowest form the guest has taken a host atom's site, and pushed that atom out. In the lowest interstitial at least one of the host's atoms has left its own site, which may take a high barrier. The values assume that such an atom stays near, though it may go off altogether and leave the guest with a vacancy. By the quicker settings, the guest in the undisturbed crystal lies about 3.3 eV higher, and would have a higher solution energy, a stronger binding to vacancies and perhaps a lower barrier, by up to that much. Its own record lists a doubt.", "r²SCAN": -26.7, "r²SCAN+rVV10": -27.1, "PBEsol": -25.5, "RPBE": -23.5}, {"member": "I", "note": "In its lowest form the guest has taken a host atom's site, and pushed that atom out. In the lowest interstitial at least one of the host's atoms has left its own site, which may take a high barrier. The values assume that such an atom stays near, though it may go off altogether and leave the guest with a vacancy. By the quicker settings, the guest in the undisturbed crystal lies about 3.6 eV higher, and would have a higher solution energy, a stronger binding to vacancies and perhaps a lower barrier, by up to that much. Its own record lists a doubt.", "r²SCAN": -25.8, "r²SCAN+rVV10": -25.6, "PBEsol": -24.5, "RPBE": -23.1}], "agreement": {"margin": 0.3, "all methods": {"on_each_member's_sign": {"agree": 12, "disagree": 0}, "on_each_pair's_order": {"agree": 61, "disagree": 0, "too_close_to_tell": 5}}, "r²SCAN+rVV10 against r²SCAN": {"on_each_member's_sign": {"agree": 12, "disagree": 0}, "on_each_pair's_order": {"agree": 62, "disagree": 0, "too_close_to_tell": 4}, "mean_difference": -0.317, "mean_absolute_difference_as_percent_of_the_mean_size": 2.3, "mean_absolute_difference_in_changes_between_members_as_percent_of_their_mean_size": 7.6}, "PBEsol against r²SCAN": {"on_each_member's_sign": {"agree": 12, "disagree": 0}, "on_each_pair's_order": {"agree": 61, "disagree": 0, "too_close_to_tell": 5}, "mean_difference": 0.417, "mean_absolute_difference_as_percent_of_the_mean_size": 3.9, "mean_absolute_difference_in_changes_between_members_as_percent_of_their_mean_size": 15.0}, "RPBE against r²SCAN": {"on_each_member's_sign": {"agree": 12, "disagree": 0}, "on_each_pair's_order": {"agree": 63, "disagree": 0, "too_close_to_tell": 3}, "mean_difference": 2.12, "mean_absolute_difference_as_percent_of_the_mean_size": 11.0, "mean_absolute_difference_in_changes_between_members_as_percent_of_their_mean_size": 13.7}}}]}